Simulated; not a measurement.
{"formula": "Ca6PdGe2", "space_group": "P-62m", "property": "plasma frequency and Fermi velocity", "method": {"name": "r²SCAN", "program": "The DFT code and BoltzTraP2 26.3.1", "known_error": "In our tests on 28 metals, its plasma frequencies missed the measured ones by 13% in the median and were mostly too high, most of all in the magnets Fe and FeSn, at 1.7 and 2.6 times the measured."}, "notes": ["BoltzTraP2 interpolated the bands from 114 irreducible k-points. The sums over the Fermi surface are at 300 K, without spin–orbit coupling. The plasma frequency is Drude's, unscreened. All electrons are taken to have one mean free path λ, which isn't calculated. Correlations that make electrons heavier are left out.", "These are the figures of the magnetic order that is given, and can change much with that order.", "The remaining notes are on the crystal's structure and ground state.", "r²SCAN can give a metal moments that are too large, or that the real one lacks, and can choose the wrong order."], "caution": "The crystal's structure or ground state is in some doubt; see the notes after the results.", "structure": {"cell": {"a": 7.956, "c": 4.55}, "sites": [["Ca", "3f", 0.418, 0, 0], ["Ca", "3g", 0.7424, 0, 0.5], ["Pd", "1a", 0, 0, 0], ["Ge", "2d", "1/3", "2/3", 0.5]], "relaxed_in": "r²SCAN", "starting_structure": "a calculated one from the Open Quantum Materials Database"}, "values": {"plasma_frequency_eV": 1.48, "rms_fermi_velocity_1e5_m_per_s": 1.58, "resistivity_times_mean_free_path_1e-16_ohm_m2": 39.7, "lowest_plasma_frequency_eV": 1.18, "highest_plasma_frequency_eV": 1.95, "resistivity_times_mean_free_path_along_best_axis_1e-16_ohm_m2": 26.7, "resistivity_times_mean_free_path_along_worst_axis_1e-16_ohm_m2": 52.5, "spin_polarisation_of_current_percent": 0}, "ground_state": {"method": "r²SCAN", "program": "dft", "energy_above_hull_meV_per_atom": 104, "magnetic_order": "ferrimagnetic", "kind_of_order_is_decided_in_this_method": false}, "notes_on_the_results": {"notes": ["The plasma frequency is 1.18 eV in the ab plane and 1.95 along c, with a root mean square of 1.48.", "The resistivity times λ is 52.5 × 10⁻¹⁶ Ω m² in the ab plane and 26.7 along c, with a harmonic mean of 39.7.", "The mean plasma frequency is 1.05 eV for the majority spin and 1.05 eV for the minority spin, which add in squares. In these sums the two spins have 0.46 and 0.46 states per eV and atom, with root-mean-square velocities of 1.58 and 1.58 × 10⁵ m/s. With one relaxation time, the current's spin polarisation is 0%.", "The remaining notes are on the crystal's structure and ground state.", "The magnetic order is undecided, since the lowest states are too close to rank with confidence."]}, "run_times": {"this_property": ["r²SCAN single point with band energies, 5 runs (18 atoms, 294 k-points, spin-polarised): from 72 s (bands at 21 k-points) to 3.3 min (bands at 320 k-points) on 16 vCPUs (AMD EPYC), summing to 12 min.", "BoltzTraP2, band interpolation and Boltzmann transport, 3 runs (18 atoms, 16 bands): from 3 s (21 irreducible k-points) to 4 s (114 irreducible k-points) on 4 vCPUs (AMD EPYC), summing to 10 s.", "Together these used 3.1 vCPU-hours."]}}